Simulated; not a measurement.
{"formula": "Sc4TiTa3N8", "space_group": "R-3m", "property": "relaxed structure and formation energy", "method": {"name": "r²SCAN", "program": "dft", "known_error": "On compounds other than oxides and halides in our tests, it missed measured formation enthalpies by 0.06 eV per atom and volumes by 1.6% on average. Its competing phases and elements may have used any of our builds. Put on one zero, their energies agreed within 0.13 meV per atom in nine of ten, but about one magnetic run in fifty ended in another state."}, "notes": ["A learned potential took the relaxation's first steps, and DFT finished it. No distortion of lower symmetry was looked for, except any that an order of spins or orbitals brings, so the crystal may be unstable against one.", "The values with spin–orbit coupling rest on a further run, with no atom moved. All the others leave it out.", "The hull is built from a list of measured and predicted phases of these elements, in the same method. Most of those were relaxed by a learned potential and then loosely by DFT, which in a few left the potential's cell as it was.", "In our tests the cohesive energies of 22 transition metals missed by 0.4 eV per atom on average, and a compound carries its elements' errors in proportion.", "The states at the Fermi level are averaged over about 0.1 eV.", "A label such as Sc1 counts that element's sites, in the structure's order.", "The formation energy is relative to hcp Sc (ferromagnetic in r²SCAN, unlike the real metal; the moments lower that metal by about 40 meV per Sc atom), ω-Ti (lower in r²SCAN than its usual form), bcc Ta and N₂ molecules.", "Our list of phases has no other structure of this formula, so none was compared."], "structure": {"cell": {"a": 6.208, "c": 15.395}, "sites": [["Sc", "3a", 0, 0, 0], ["Sc", "9e", 0.5, 0, 0], ["Ti", "3b", 0, 0, 0.5], ["Ta", "9d", 0.5, 0, 0.5], ["N", "6c", 0, 0, 0.248], ["N", "18h", 0.1662, 0.8338, 0.5803]], "relaxed_in": "r²SCAN", "before_relaxation": {"source": "a calculated one from the Alexandria database", "space_group": "R-3m", "cell": {"a": 6.24, "c": 15.485}, "sites": [["Sc", "3a", 0, 0, 0], ["Sc", "9e", 0.5, 0, 0], ["Ti", "3b", 0, 0, 0.5], ["Ta", "9d", 0.5, 0, 0.5], ["N", "6c", 0, 0, 0.2483], ["N", "18h", 0.1662, 0.8338, 0.5806]]}}, "values": {"formation_energy_eV_per_atom": -1.815, "energy_above_hull_meV_per_atom": 102, "cohesive_energy_eV_per_atom": 7.0, "band_gap_eV": 0.0, "states_at_fermi_level_per_eV_per_atom": 0.34, "unenhanced_sommerfeld_coefficient_mJ_per_K2_per_mol_of_atoms": 0.81, "density_g_per_cm3": 8.56, "volume_Å3_per_atom": 10.71, "magnetic_order": "none", "formation_energy_with_spin_orbit_eV_per_atom": -1.812, "band_gap_with_spin_orbit_eV": 0.0, "states_at_fermi_level_with_spin_orbit_per_eV_per_atom": 0.34, "dimensions_of_bonding": 3, "is_polar": false, "nearest_neighbours_Å": {"Ti–N": 2.17, "Ta–N": 2.18, "Sc–N": 2.22}, "neighbours": {"Sc1": "6 N at 2.24 Å, 6 Sc at 3.10 Å and 6 Ta at 3.13 Å [ScN₆ octahedron]", "Sc2": "6 N (2 at 2.22 and 4 at 2.23 Å), 6 Sc at 3.10 Å, 4 Ta at 3.13 Å and 2 Ti at 3.13 Å [ScN₆ octahedron]", "Ti": "6 N at 2.17 Å, 6 Ta at 3.10 Å and 6 Sc at 3.13 Å [TiN₆ octahedron]", "Ta": "6 N (4 at 2.18 and 2 at 2.19 Å), 4 Ta at 3.10 Å, 2 Ti at 3.10 Å and 6 Sc at 3.13 Å [TaN₆ octahedron]", "N1": "3 Ta at 2.19 Å and 3 Sc at 2.22 Å", "N2": "1 Ti at 2.17 Å, 2 Ta at 2.18 Å and 3 Sc (2 at 2.23 and 1 at 2.24 Å)"}, "lowest_mixture_of_other_formulas": [{"formula": "ScTaN2", "space_group": "P6_3/mmc", "share_of_atoms": 0.719, "formation_energy_eV_per_atom": -1.867, "structure_is_from": "the Materials Project"}, {"formula": "Sc9TaN10", "space_group": "P-1", "share_of_atoms": 0.156, "formation_energy_eV_per_atom": -2.13, "structure_is_from": "our own calculations"}, {"formula": "TiN", "space_group": "Fm-3m", "share_of_atoms": 0.125, "formation_energy_eV_per_atom": -1.943, "structure_is_from": "the Materials Project"}], "energy_above_that_mixture_meV_per_atom": 102}, "notes_on_the_results": {"notes": ["Through its 6 N, Sc1 shares edges with 6 Sc and 6 Ta, and corners with 6 Ti. Through its 6 N, Sc2 shares edges with 6 Sc, 2 Ti and 4 Ta, and corners with 6 Ta. Through its 6 N, Ti shares edges with 6 Sc and 6 Ta, and corners with 6 Sc. Through its 6 N, Ta shares edges with 6 Sc, 2 Ti and 4 Ta, and corners with 6 Sc.", "No lower state came from starting with parallel or opposed spins."]}, "run_times": {"relaxation_and_ground_state": ["The learned potential PET-MAD, first guess at the structure, which DFT may not use (16 atoms): 11 s on 4 vCPUs (AMD EPYC).", "r²SCAN single point, 5 runs (16 atoms): from 9 s (6×6×6 k-mesh, light settings) to 15 s (6×6×6 k-mesh, spin-polarised, light settings) on 4 vCPUs (AMD EPYC), summing to 64 s.", "r²SCAN single point, 4 runs: from 12 s to 27 s (both of those: 32 atoms, 108 k-points, spin-polarised, light settings) on 16 vCPUs (AMD EPYC), summing to 76 s.", "r²SCAN relaxation, 2 runs (16 atoms): 13 s (6×6×6 k-mesh, 5 steps) and 21 s (11×11×11 k-mesh, 4 steps) on 16 vCPUs (AMD EPYC).", "r²SCAN single point with band energies (16 atoms, 320 k-points, bands at 162 k-points): 19 s on 16 vCPUs (AMD EPYC).", "r²SCAN single point with density of states (16 atoms, 5×5×5 k-mesh, 10×10×10 k-mesh for the density of states): 9 s on 16 vCPUs (AMD EPYC).", "r²SCAN+SOC single point with density of states (16 atoms, 5×5×5 k-mesh, 10×10×10 k-mesh for the density of states): 26 s on 16 vCPUs (AMD EPYC).", "Together these used 49 vCPU-minutes."]}}